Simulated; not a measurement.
{"formula": "BaSr2Te3", "space_group": "Immm", "property": "effective masses", "method": {"name": "r²SCAN+rVV10 without spin–orbit coupling or phonons, as the bare bands' conductivity masses, averaged over each edge's carriers at 300 K", "program": "The DFT code and BoltzTraP2 26.3.1", "known_error": "In our tests against HSE06 with spin–orbit coupling, r²SCAN's mean masses were 8% off for the electrons of 12 semiconductors and 13% off for the holes of nine, which were mostly too light."}, "notes": ["A carrier's mass is the harmonic mean over directions.", "The distance to the next band is the least at one k-point, among the states within 0.1 eV of the edge.", "Spin–orbit coupling on its heavy atoms can change the masses markedly.", "Coordinates of k are in the reciprocal axes of the conventional cell.", "The remaining notes are on the crystal's structure and ground state.", "The gap in r²SCAN+rVV10 is typically 20 to 30% too narrow, by our tests.", "With spin–orbit coupling a gap in r²SCAN+rVV10 is usually too narrow, so it needn't be nearer the real one than the gap without."], "caution": "The crystal's structure or ground state is in some doubt; see the notes after the results.", "values": {"electron_mass_mₑ": 0.37, "electron_masses_by_direction_mₑ": {"along a": 0.36, "along c": 0.37, "along b": 0.38}, "electron_density_of_states_mass_mₑ": 0.89, "effective_density_of_conduction_states_at_300_K_per_cm3": 2.1e+19, "conduction_bottom_at": "zone-boundary point k = (0, 0, 1)", "distance_to_the_next_conduction_band_eV": 0.45, "hole_mass_mₑ": 0.66, "hole_masses_by_direction_mₑ": {"along b": 0.59, "along c": 0.7, "along a": 0.71}, "hole_density_of_states_mass_mₑ": 1.2, "effective_density_of_valence_states_at_300_K_per_cm3": 3.3e+19, "valence_top_at": "Γ", "distance_to_the_next_valence_band_eV": 0.0}, "structure": {"cell": {"a": 4.791, "b": 6.804, "c": 14.397}, "sites": [["Ba", "2a", 0, 0, 0], ["Sr", "4i", 0, 0, 0.3342], ["Te", "2d", 0.5, 0, 0.5], ["Te", "4j", 0.5, 0, 0.1739]], "relaxed_in": "r²SCAN+rVV10", "starting_structure": "a calculated one from the Alexandria database"}, "ground_state": {"method": "r²SCAN+rVV10", "program": "dft", "energy_above_hull_meV_per_atom": 12, "magnetic_order": "none"}, "notes_on_the_results": {"notes": ["The remaining notes are on the crystal's structure and ground state.", "Another structure of this formula, one from OQMD in space group P-3m1, lies 6 meV per atom below the crystal."]}, "run_times": {"this_property": ["r²SCAN+rVV10 single point with band energies (6 atoms, 48 k-points, bands at 48 k-points): 12 s on 4 vCPUs (AMD EPYC).", "r²SCAN+rVV10 single point with band energies, 5 runs (6 atoms, 48 k-points): from 8 s (bands at 252 k-points) to 12 s (bands at 320 k-points) on 16 vCPUs (AMD EPYC), summing to 48 s.", "BoltzTraP2, band interpolation and Boltzmann transport (6 atoms, 5 bands, 730 irreducible k-points): 19 s on 4 vCPUs (Intel Xeon).", "Together these used 15 vCPU-minutes."]}}